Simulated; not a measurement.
{"formula": "Na2SrAg2Sb2", "space_group": "R-3m", "property": "effective masses", "method": {"name": "r²SCAN+rVV10 without spin–orbit coupling or phonons, as the bare bands' conductivity masses, averaged over each edge's carriers at 300 K", "program": "The DFT code and BoltzTraP2 26.3.1", "known_error": "In our tests against HSE06 with spin–orbit coupling, r²SCAN's mean masses were 8% off for the electrons of 12 semiconductors and 13% off for the holes of nine, which were mostly too light."}, "notes": ["A carrier's mass is the harmonic mean over directions.", "The distance to the next band is the least at one k-point, among the states within 0.1 eV of the edge.", "Spin–orbit coupling on its heavy atoms can change the masses markedly.", "Spin–orbit coupling splits a degenerate valence top, and can make the holes' density-of-states mass lighter.", "Coordinates of k are in the reciprocal axes of the conventional cell.", "The remaining notes are on the crystal's structure and ground state.", "With spin–orbit coupling a gap in r²SCAN+rVV10 is usually too narrow, so it needn't be nearer the real one than the gap without."], "caution": "The crystal's structure or ground state is in some doubt; see the notes after the results.", "structure": {"cell": {"a": 4.822, "c": 27.226}, "sites": [["Na", "6c", 0, 0, 0.136], ["Sr", "3a", 0, 0, 0], ["Ag", "6c", 0, 0, 0.4124], ["Sb", "6c", 0, 0, 0.2556]], "relaxed_in": "r²SCAN+rVV10", "starting_structure": "a calculated one from the Alexandria database"}, "values": {"electron_mass_mₑ": 0.33, "electron_masses_by_direction_mₑ": {"in the ab plane": 0.4, "along c": 0.24}, "electron_density_of_states_mass_mₑ": 0.86, "effective_density_of_conduction_states_at_300_K_per_cm3": 2e+19, "conduction_bottom_at": "zone-boundary point k = (0, 0.5, 1)", "distance_to_the_next_conduction_band_eV": 0.69, "hole_mass_mₑ": 0.21, "hole_masses_by_direction_mₑ": {"in the ab plane": 0.14, "along c": 8.1}, "hole_density_of_states_mass_mₑ": 1.1, "effective_density_of_valence_states_at_300_K_per_cm3": 2.9e+19, "valence_top_at": "zone-boundary point k = (0, 0, 1.5)", "distance_to_the_next_valence_band_eV": 0.0}, "ground_state": {"method": "r²SCAN+rVV10", "program": "dft", "energy_above_hull_meV_per_atom": 13, "magnetic_order": "none"}, "notes_on_the_results": {"notes": ["Two bands meet at the valence top, to within 5 meV.", "The remaining notes are on the crystal's structure and ground state.", "In r²SCAN+rVV10, a gap as narrow as this crystal's is often half the real one, or less."]}, "run_times": {"this_property": ["r²SCAN+rVV10 single point with band energies, 2 runs (7 atoms, 196 k-points): 11 s (bands at 1 k-point) and 14 s (bands at 42 k-points) on 4 vCPUs (Intel Xeon).", "r²SCAN+rVV10 single point with band energies, 5 runs (7 atoms, 196 k-points): from 8 s (bands at 181 k-points) to 14 s (bands at 251 k-points) on 16 vCPUs (Intel Xeon), summing to 57 s.", "BoltzTraP2, band interpolation and Boltzmann transport (7 atoms, 3 bands, 692 irreducible k-points): 25 s on 4 vCPUs (AMD EPYC).", "Together these used 19 vCPU-minutes."]}}